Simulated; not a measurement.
{"formula": "SiAs2", "space_group": "Pbam", "property": "self-trapping of a carrier as a small polaron", "of": {"carrier": "electron"}, "method": {"name": "r²SCAN+rVV10 supercell at one k-point, searched from several distortions in PBEsol, with the carrier's self-interaction avoided by taking its energy from an orbital of the distorted, neutral cell and its forces from a run with a twentieth of it", "program": "VASP 6.6.1, with our DFT code for the permittivities", "known_error": "In 34 cases in oxides and halides, of which only three were free holes, it agreed with measurement on whether a carrier traps itself."}, "notes": ["A starting distortion around a single atom was calculated for Si, and for no other element.", "Only a few of the crystal's bonds and sites were distorted, so a trap elsewhere isn't ruled out.", "The remaining notes are on the crystal's structure and ground state.", "The gap in r²SCAN+rVV10 is typically 20 to 30% too narrow, by our tests."], "values": {"trapping_energy_eV": 0.0}, "structure": {"cell": {"a": 10.171, "b": 15.047, "c": 3.65}, "sites": [["Si", "4g", 0.0918, 0.1462, 0], ["Si", "4h", 0.1897, 0.7641, 0.5], ["As", "4g", 0.1671, 0.2942, 0], ["As", "4g", 0.2277, 0.5449, 0], ["As", "4h", 0.0472, 0.8896, 0.5], ["As", "4h", 0.0983, 0.6141, 0.5]], "relaxed_in": "r²SCAN+rVV10", "starting_structure": "a calculated one from the Materials Project"}, "ground_state": {"method": "r²SCAN+rVV10", "program": "our DFT code", "energy_above_hull_meV_per_atom": 0, "magnetic_order": "none"}, "notes_on_the_results": {"notes": ["The supercell has 72 atoms, and its images lie 10.2 Å apart. In that cell, at one mean-value k-point, away from Γ, VASP relaxed two starting distortions with PBEsol, in which none bound the electron, and then the likeliest of them with r²SCAN+rVV10. In r²SCAN+rVV10, at that k-point, the undistorted cell's lowest empty orbital is 79% on As and 21% on Si, counting only what lies within spheres about the atoms, which would miss much of it if it is s-like.", "No self-trapped electron was found. From the likeliest starting structure it spread too far to count as localised in both functionals, even when the forces that it exerts on the atoms were artificially increased. So the trapping energy is given as 0. A large polaron, wider than the cell, isn't ruled out."]}, "run_times": {"this_property": ["Our DFT code, r²SCAN single point (24 atoms, 20 k-points): 8 s on 16 vCPUs (AMD EPYC).", "Our DFT code, r²SCAN single point (24 atoms, 72 k-points): 31 s on 4 vCPUs (Intel Xeon 6975P-C).", "Our DFT code, r²SCAN single point with band energies, 3 runs (24 atoms, 20 k-points): from 23 s (bands at 15 k-points) to 31 s (bands at 7 k-points) on 4 vCPUs, summing to 84 s.", "Our DFT code, r²SCAN DFPT Γ-point phonons, permittivity and Born charges with their ground state (24 atoms, 40 k-points, further k-points of its own for the field's response): 4.3 min on 16 vCPUs (AMD EPYC).", "pydefect, finite-size charge corrections: 3 s on 4 vCPUs (AMD EPYC)."]}}